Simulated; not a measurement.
{"formula": "Re4Xe3O10F14", "space_group": "P-1", "property": "Bader charges", "method": {"name": "r²SCAN+rVV10, with Bader's analysis of the density", "program": "our DFT code", "known_error": "In our tests on over 100 crystals, our DFT code's and VASP's mean charges of an element differed by 0.01 e in the median, and by about 0.3 e at most, in perchlorates, where our DFT code's match a calculation with all the electrons."}, "notes": ["Sites are numbered by element in the order of the structure's list, and are given only where an element's atoms differ by 0.05 e or more.", "A Bader charge is not an oxidation state: in a salt it's usually smaller, and in an alloy it also counts how the atoms share the space.", "Our own script averages the atoms' charges, and gives any maximum of the density on a bond between two like atoms of a non-metal or metalloid to those atoms.", "The values leave out spin–orbit coupling.", "The remaining notes are on the crystal's structure and ground state.", "In a crystal of molecules, the gap in r²SCAN+rVV10 was typically 35 to 45% narrower than by G₀W₀ in our tests."], "values": {"mean_charges_e": {"Re": 3.22, "Xe": 1.09, "O": -0.73, "F": -0.63}, "charges_of_unlike_sites_e": {"Xe1": 1.04, "Xe2": 1.12, "O1": -0.74, "O2": -0.75, "O3": -0.71, "O4": -0.75, "O5": -0.7, "F1": -0.6, "F2": -0.65, "F3": -0.6, "F4": -0.71, "F5": -0.59, "F6": -0.68, "F7": -0.59}, "mean_basin_volumes_Å3": {"Re": 8.9, "Xe": 30.5, "O": 16.0, "F": 14.5}}, "structure": {"cell": {"a": 7.673, "b": 8.111, "c": 9.865, "alpha": 90.45, "beta": 71.07, "gamma": 61.31}, "sites": [["Re", "2i", 0.0245, 0.4883, 0.2559], ["Re", "2i", 0.438, 0.8174, 0.2064], ["Xe", "1a", 0, 0, 0], ["Xe", "2i", 0.3371, 0.8383, 0.6305], ["O", "2i", 0.0929, 0.3207, 0.1151], ["O", "2i", 0.175, 0.9829, 0.2612], ["O", "2i", 0.2248, 0.3787, 0.3165], ["O", "2i", 0.2523, 0.7676, 0.8222], ["O", "2i", 0.4894, 0.7082, 0.0411], ["F", "2i", 0.1207, 0.6282, 0.1379], ["F", "2i", 0.1419, 0.2722, 0.6092], ["F", "2i", 0.1729, 0.5609, 0.612], ["F", "2i", 0.2532, 0.35, 0.812], ["F", "2i", 0.4067, 0.6371, 0.3097], ["F", "2i", 0.4353, 0.9136, 0.3999], ["F", "2i", 0.4623, 0.0179, 0.8571]], "relaxed_in": "r²SCAN+rVV10", "starting_structure": "a calculated one from the Materials Project"}, "ground_state": {"method": "r²SCAN+rVV10", "program": "our DFT code", "energy_above_hull_meV_per_atom": 136, "magnetic_order": "none"}, "run_times": {"this_property": ["Our DFT code, r²SCAN+rVV10 single point with Bader charges (31 atoms, 80 k-points): 73 s on 16 vCPUs (Intel Xeon)."]}}